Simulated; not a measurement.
{"formula": "Ag2CdGeTe2Se2", "space_group": "C2", "property": "surface energy and band edges", "of": {"face": "(2 0 -1)", "termination": "half a plane of Cd, with Se at 0.76 Å beneath it as cut"}, "method": {"name": "r²SCAN+rVV10 on a slab", "program": "dft"}, "notes": ["The cut leaves half of one plane on each side, and a face that ends in a whole plane can have very different values.", "The cut breaks 4.7 Ag–Se (2.63 Å), 2.4 Cd–Se (2.70 Å) and 2.4 Cd–Te (2.84 Å) bonds per nm², for the two new faces together.", "The slab is bare and stoichiometric. A learned potential (PET-OMat) chose its cut and starting positions, from which r²SCAN+rVV10 relaxed it.", "The values leave out spin–orbit coupling.", "The remaining notes are on the crystal's structure and ground state.", "The ground state's two gaps alone don't show whether spin–orbit coupling has inverted the bands.", "r²SCAN+rVV10 puts Cu's and Ag's filled d levels too high, so such a compound's gap is typically 0.6 to 1.1 eV too narrow, and can close.", "With spin–orbit coupling a gap in r²SCAN+rVV10 is usually too narrow, unless the bands are inverted, so it needn't be nearer the real one than the gap without."], "caution": "Some of these results are doubtful; see the notes after them.", "structure": {"cell": {"a": 13.625, "b": 6.096, "c": 6.067, "beta": 115.02}, "sites": [["Ag", "4c", 0.2481, 0, 0.2837], ["Cd", "2a", 0, 0.5347, 0], ["Ge", "2b", 0, 0.0522, 0.5], ["Te", "4c", 0.1307, 0.7986, 0.8459], ["Se", "4c", 0.114, 0.2608, 0.3693]], "relaxed_in": "r²SCAN+rVV10", "starting_structure": "a calculated one from the Open Quantum Materials Database", "slab": {"atoms": 48, "thickness_A": 16.2, "surface_cell": {"a": 6.1, "b": 13.89, "gamma": 90.0}}}, "values": {"surface_energy_J_per_m2": null, "ionisation_energy_eV": null, "electron_affinity_eV": null}, "ground_state": {"method": "r²SCAN+rVV10", "program": "dft", "energy_above_hull_meV_per_atom": 34, "magnetic_order": "none"}, "notes_on_the_results": {"notes": ["More than 3.5 Å below the face, neighbouring atoms move 0.6 Å against each other as the slab relaxes, so it may no longer be a piece of this crystal. So its figures are unreliable, and none is given as a value."], "on_the_method": {"known_error": "None applies, since it gives no value."}}, "run_times": {"this_property": ["The learned potential PET-OMat, first guess at the structure, which DFT may not use (8 atoms): 9 s on 4 vCPUs (Intel Xeon).", "The learned potential PET-OMat, screening and relaxations of candidate slabs, 3 runs (at most 128 atoms): from 90 s (1 face) to 3.7 min (15 faces) on 16 vCPUs, summing to 6.7 min.", "r²SCAN+rVV10 relaxation in a fixed cell, 2 runs (16 k-points, cell with vacuum): 1.7 min (24 atoms, 6 steps) and 2.1 min (32 atoms, 5 steps) on 4 vCPUs (AMD EPYC 9R45).", "r²SCAN+rVV10 relaxation in a fixed cell, 5 runs (cell with vacuum): from 47 s (24 atoms, 12 k-points, 7 steps) to 3.1 min (48 atoms, 8 k-points, 11 steps) on 16 vCPUs (AMD EPYC), summing to 11 min.", "r²SCAN+rVV10 single point, 5 runs: from 23 s (8 atoms, 150 k-points) to 1.8 min (24 atoms, 25 k-points, cell with vacuum) on 4 vCPUs, summing to 5.0 min.", "r²SCAN+rVV10 single point, 10 runs: from 19 s (24 atoms, 9 k-points, cell with vacuum) to 1.9 min (64 atoms, 15 k-points, cell with vacuum) on 16 vCPUs (AMD EPYC), summing to 9.4 min.", "r²SCAN+rVV10 single point with band energies, 3 runs (cell with vacuum): from 73 s (32 atoms, 25 k-points, bands at 16 k-points) to 2.9 min (64 atoms, 15 k-points, bands at 14 k-points) on 16 vCPUs (AMD EPYC), summing to 5.4 min.", "r²SCAN+rVV10 single point with band energies (8 atoms, 75 k-points, bands at 1 k-point): 26 s on 4 vCPUs (Intel Xeon Platinum 8259CL).", "HSE06 single point with band energies (8 atoms, 75 k-points, bands at 2 k-points): 30 s on 16 vCPUs (AMD EPYC).", "HSE06 single point, 3 runs: from 60 s (8 atoms, 75 k-points) to 18 min (24 atoms, 9 k-points, cell with vacuum) on 16 vCPUs (AMD EPYC), summing to 34 min.", "HSE06 single point (48 atoms, 6 k-points, cell with vacuum): 3.7 h on 32 vCPUs (AMD EPYC).", "Together these used 138 vCPU-hours.", "These runs were for 4 cuts of its faces together."]}}